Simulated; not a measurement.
{"formula": "VWP4", "space_group": "Cm", "property": "surface energy and work function", "of": {"face": "(1 0 -1)", "terminations": ["P, with P at 0.52 Å and W at 1.01 Å beneath it as cut", "P, with P at 0.61 Å and V at 1.04 Å beneath it as cut"]}, "method": {"name": "r²SCAN on a slab", "program": "dft", "known_error": "In our r²SCAN tests on four faces of Fe and Ni, work functions were 0.25 to 1.0 eV too low, and Fe's mean surface energy matched measurement; other magnets' are untested."}, "notes": ["The slab was started in the crystal's magnetic order, and no other was tried at the face.", "The surface stress is rough: in our test on one face of a metal, it went from 0.8 to 1.9 N/m with the mesh and the thickness.", "The moments are sizes, for each element's outermost atoms, however deep those lie. Each is within a sphere whose radius is about 0.4 of its atom's shortest bond, so a change in that bond at the face changes the value by that alone.", "The slab's two sides differ, so its energy and stress are their means, and any pair of numbers is in the order of the terminations.", "The slab is bare and stoichiometric. A learned potential (PET-OMat) chose its cut and starting positions, from which r²SCAN relaxed it, with its middle held. A reconstruction may have been missed, and no other thickness was tried.", "The values leave out spin–orbit coupling."], "caution": "The crystal's structure or ground state is in some doubt; see the notes after the results.", "structure": {"cell": {"a": 8.482, "b": 3.166, "c": 7.292, "beta": 119.2}, "sites": [["V", "2a", 0, 0, 0], ["W", "2a", 0.3172, 0, 0.4045], ["P", "2a", 0.0211, 0, 0.6812], ["P", "2a", 0.302, 0, 0.7369], ["P", "2a", 0.5572, 0, 0.2954], ["P", "2a", 0.7567, 0, 0.101]], "relaxed_in": "r²SCAN", "starting_structure": "a guess, made by putting other elements into another crystal's structure, and relaxing or resizing it with learned potentials", "slab": {"atoms": 24, "thickness_A": 13.4, "surface_cell": {"a": 3.17, "b": 8.05, "gamma": 90.0}}}, "values": {"mean_surface_energy_J_per_m2": 1.33, "work_function_eV": [5.28, 5.11], "mean_tensile_surface_stress_averaged_over_directions_N_per_m": 1.7, "outer_atoms_move_out_from_slab_middle_A": [{"P": -0.01}, {"P": -0.08}], "moment_within_spheres_of_topmost_atoms_μB": [{"V": 0.92}, {"V": 0.66}], "their_moment_within_spheres_in_the_crystal_μB": [{"V": 0.44}, {"V": 0.44}]}, "ground_state": {"method": "r²SCAN", "program": "dft", "energy_above_hull_meV_per_atom": 10, "magnetic_order": "ferromagnetic"}, "notes_on_the_results": {"notes": ["The cut breaks 7.8 P–P (2.62 Å), 7.8 V–P (2.42 to 2.51 Å) and 7.8 W–P (2.49 to 2.52 Å) bonds per nm², besides 7.8 P–P (2.74 Å) contacts, for the two new faces together.", "The remaining notes are on the crystal's structure and ground state.", "DFT often gives a metal weak moments that the real one lacks, so this one's may not be real."]}, "run_times": {"this_property": ["The learned potential PET-OMat, first guess at the structure, which DFT may not use (6 atoms): 13 s on 4 vCPUs (Intel Xeon).", "The learned potential PET-OMat, screening and relaxations of candidate slabs, 3 runs (at most 96 atoms): from 34 s (1 face) to 2.0 min (13 faces) on 16 vCPUs, summing to 3.2 min.", "r²SCAN relaxation in a fixed cell, 6 runs (spin-polarised, cell with vacuum): from 51 s (18 atoms, 72 k-points, 7 steps) to 98 s (24 atoms, 60 k-points, 6 steps) on 16 vCPUs, summing to 7.2 min.", "r²SCAN single point, 9 runs (spin-polarised): from 23 s (12 atoms, 324 k-points, cell with vacuum) to 2.1 min (6 atoms, 3,564 k-points) on 16 vCPUs, summing to 9.6 min.", "Together these used 5.4 vCPU-hours.", "These runs were for 5 cuts of its faces together."]}}